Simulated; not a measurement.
{"formula": "Sc5CoPt4", "space_group": "P4/mmm", "property": "relaxed structure and formation energy", "method": {"name": "r²SCAN", "program": "our DFT code", "known_error": "On magnetic metals in our tests, it missed measured formation enthalpies by 0.08 eV per atom and volumes by 2% on average. Its competing phases and elements may have used any of our builds. Put on one zero, their energies agreed within 0.13 meV per atom in nine of ten, but about one magnetic run in fifty ended in another state."}, "notes": ["A learned potential took the relaxation's first steps, and DFT finished it. No distortion of lower symmetry was looked for, except any that an order of spins or orbitals brings, so the crystal may be unstable against one.", "The values with spin–orbit coupling rest on a further run, with no atom moved and the spins started along c. All the others leave it out. In our tests on six compounds, our DFT code and VASP differed by 0.01 eV per atom on average in the coupling's effect on the formation energy.", "The hull is built from a list of measured and predicted phases of these elements, in the same method. Most of those were relaxed by a learned potential and then loosely by DFT, which in a few left the potential's cell as it was.", "In our tests the cohesive energies of 22 transition metals missed by 0.4 eV per atom on average, and a compound carries its elements' errors in proportion.", "The states at the Fermi level are averaged over about 0.1 eV.", "A label such as Sc1 counts that element's sites, in the structure's order.", "The formation energy is relative to hcp Sc (ferromagnetic in r²SCAN, unlike the real metal; the moments lower that metal by about 40 meV per Sc atom), ferromagnetic fcc Co (lower in r²SCAN than its usual form) and fcc Pt.", "Our list of phases has no other structure of this formula, so none was compared.", "r²SCAN puts the magnetic metals Cr, Fe and Co too low in energy beside many of their compounds, so one that has been made can seem unstable, most of all where that element is among its competing phases. In our tests, the formation energies of CoSb, Co₂P, Zr₂Co, HfCo₂, FeGe, FeSi and Cr₃Si lay about 0.1 to 0.2 eV per atom above measured ones, but those of Pt's alloys with Cr or Fe (CrPt₃, FePt, FePt₃ and Fe₃Pt) lay about as far below.", "r²SCAN can give a metal moments that are too large, or that the real one lacks, and can choose the wrong order."], "structure": {"cell": {"a": 3.285, "c": 16.061}, "sites": [["Sc", "1a", 0, 0, 0], ["Sc", "2g", 0, 0, 0.2031], ["Sc", "2g", 0, 0, 0.4052], ["Co", "1d", 0.5, 0.5, 0.5], ["Pt", "2h", 0.5, 0.5, 0.1012], ["Pt", "2h", 0.5, 0.5, 0.3023]], "relaxed_in": "r²SCAN", "before_relaxation": {"source": "a calculated one from the Alexandria database", "space_group": "P4/mmm", "cell": {"a": 3.233, "c": 16.682}, "sites": [["Sc", "1a", 0, 0, 0], ["Sc", "2g", 0, 0, 0.2053], ["Sc", "2g", 0, 0, 0.4079], ["Co", "1d", 0.5, 0.5, 0.5], ["Pt", "2h", 0.5, 0.5, 0.1032], ["Pt", "2h", 0.5, 0.5, 0.3061]]}}, "values": {"formation_energy_eV_per_atom": -1.116, "energy_above_hull_meV_per_atom": 18, "cohesive_energy_eV_per_atom": 5.87, "band_gap_eV": 0.0, "states_at_fermi_level_per_eV_per_atom": 0.53, "unenhanced_sommerfeld_coefficient_mJ_per_K2_per_mol_of_atoms": 1.26, "density_g_per_cm3": 10.19, "volume_Å3_per_atom": 17.34, "magnetic_order": "antiferromagnetic", "kind_of_order_is_decided_in_this_method": true, "net_moment_μB_per_formula_unit": 0.0, "formation_energy_with_spin_orbit_eV_per_atom": -1.097, "band_gap_with_spin_orbit_eV": 0.0, "states_at_fermi_level_with_spin_orbit_per_eV_per_atom": 0.52, "dimensions_of_bonding": 3, "is_polar": false, "nearest_neighbours_Å": {"Sc–Co": 2.78, "Sc–Pt": 2.82}, "neighbours": {"Sc1": "8 Pt at 2.84 Å and 6 Sc (2 at 3.26 and 4 at 3.29 Å)", "Sc2": "8 Pt (4 at 2.82 and 4 at 2.84 Å) and 6 Sc (1 at 3.25, 1 at 3.26 and 4 at 3.29 Å)", "Sc3": "4 Co at 2.78 Å, 4 Pt at 2.85 Å and 6 Sc (1 at 3.04, 1 at 3.25 and 4 at 3.29 Å)", "Co": "8 Sc at 2.78 Å and 2 Pt at 3.18 Å", "Pt1": "8 Sc at 2.84 Å and 6 Pt (1 at 3.23, 1 at 3.25 and 4 at 3.29 Å)", "Pt2": "8 Sc (4 at 2.82 and 4 at 2.85 Å), 1 Co at 3.18 Å and 5 Pt (1 at 3.23 and 4 at 3.29 Å)"}, "shortest_distances_of_other_pairs_Å": {"Co–Co": 3.29}, "lowest_mixture_of_other_formulas": [{"formula": "ScPt", "space_group": "Cmcm", "share_of_atoms": 0.6, "formation_energy_eV_per_atom": -1.32, "structure_is_from": "OQMD"}, {"formula": "Sc2CoPt", "space_group": "Fm-3m", "share_of_atoms": 0.4, "formation_energy_eV_per_atom": -0.857, "structure_is_from": "the Materials Project"}], "energy_above_that_mixture_meV_per_atom": 18}, "notes_on_the_results": {"notes": ["The ScPt in the mixture lies 15 meV per atom below a measured form, which is in space group Pm-3m (COD 1523662).", "The relaxed crystal is itself among the listed phases, one from Alexandria."]}, "run_times": {"relaxation_and_ground_state": ["The learned potential PET-OMat, first guess at the structure, which DFT may not use (10 atoms): 10 s on 4 vCPUs (AMD EPYC).", "Our DFT code, r²SCAN single point, 4 runs (10 atoms): from 10 s (50 k-points, spin-polarised) to 37 s (484 k-points, spin-polarised) on 4 vCPUs (AMD EPYC), summing to 81 s.", "Our DFT code, r²SCAN single point, 7 runs (spin-polarised): from 14 s (20 atoms, 144 k-points, light settings) to 50 s (40 atoms, 72 k-points, light settings) on 16 vCPUs (AMD EPYC), summing to 3.0 min.", "Our DFT code, r²SCAN relaxation, 3 runs (spin-polarised): from 21 s (10 atoms, 484 k-points, 4 steps) to 40 s (20 atoms, 128 k-points, 7 steps) on 16 vCPUs (AMD EPYC), summing to 92 s.", "Our DFT code, r²SCAN single point with band energies (20 atoms, 242 k-points, bands at 108 k-points, spin-polarised): 58 s on 16 vCPUs (AMD EPYC).", "Our DFT code, r²SCAN single point with density of states (20 atoms, 81 k-points, 648-point k-mesh for the density of states, spin-polarised): 40 s on 16 vCPUs (AMD EPYC).", "Our DFT code, r²SCAN+SOC single point with density of states (20 atoms, 81 k-points, 648-point k-mesh for the density of states): 2.1 min on 16 vCPUs (AMD EPYC).", "Together these used 2.3 vCPU-hours."]}}